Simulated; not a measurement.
{"formula": "K2SrMnCl6", "space_group": "P2_1/c", "property": "Bader charges", "method": {"name": "r²SCAN+U+rVV10 (U = 1.7 eV on Mn), with Bader's analysis of the density", "program": "our DFT code", "known_error": "In our tests on over 100 crystals, our DFT code's and VASP's mean charges of an element differed by 0.01 e in the median, and by about 0.3 e at most, in perchlorates, where our DFT code's match a calculation with all the electrons."}, "notes": ["A Bader charge is not an oxidation state: in a salt it's usually smaller, and in an alloy it also counts how the atoms share the space.", "Our own script averages the atoms' charges, and gives any maximum of the density on a bond between two like atoms of a non-metal or metalloid to those atoms.", "The remaining notes are on the crystal's structure and ground state.", "In our tests on five chlorides and bromides, the gap in r²SCAN with a U was up to 1.5 eV too narrow.", "r²SCAN+U+rVV10 can choose the wrong magnetic order, or give one to a crystal that really has none."], "caution": "The crystal's structure or ground state is in some doubt; see the notes after the results.", "structure": {"cell": {"a": 7.099, "b": 7.518, "c": 12.438, "beta": 124.12}, "sites": [["K", "4e", 0.279, 0.0765, 0.7527], ["Sr", "2a", 0, 0, 0], ["Mn", "2d", 0.5, 0, 0.5], ["Cl", "4e", 0.1613, 0.0285, 0.2666], ["Cl", "4e", 0.2587, 0.6821, 0.0521], ["Cl", "4e", 0.3798, 0.2111, 0.0552]], "relaxed_in": "r²SCAN+U+rVV10 (U = 1.7 eV on Mn)", "starting_structure": "a calculated one from the Alexandria database"}, "values": {"mean_charges_e": {"K": 0.87, "Sr": 1.61, "Mn": 1.47, "Cl": -0.8}, "mean_basin_volumes_Å3": {"K": 21.3, "Sr": 18.3, "Mn": 11.3, "Cl": 33.7}}, "ground_state": {"method": "r²SCAN+U+rVV10", "program": "our DFT code", "energy_above_hull_meV_per_atom": 31, "magnetic_order": "antiferromagnetic", "kind_of_order_is_decided_in_this_method": false}, "notes_on_the_results": {"notes": ["The remaining notes are on the crystal's structure and ground state.", "The magnetic order is undecided, since the lowest states are too close to rank with confidence. The spins lie 7.1 Å or more apart and hardly couple, so they would be paramagnetic at all but the lowest temperatures."]}, "run_times": {"this_property": ["Our DFT code, r²SCAN+U+rVV10 single point with Bader charges (20 atoms, 72 k-points, spin-polarised): 1.8 min on 16 vCPUs (Intel Xeon)."]}}